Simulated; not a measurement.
{"formula": "Ba4Sn9Bi3", "space_group": "P6_3/mmc", "property": "Mössbauer parameters", "of": {"nucleus": "119Sn"}, "method": {"name": "r²SCAN", "program": "dft", "known_error": "In our tests its isomer shifts missed 27 measured ones by 0.12 mm/s on average, and its splittings were typically a quarter off, and too large for tin(II)."}, "notes": ["The parameters are for atoms at rest. Velocities are for the γ ray of 23.87 keV. The splitting has the sign of eQVzz, for the excited level's tabulated quadrupole moment Q of −132 mb (Stone, IAEA, INDC(NDS)-0833, 2021). A site's number counts its element's sites in the structure's order.", "The isomer shift is against CaSnO₃ or SnO₂, from the density at the nucleus by a straight line that is fitted to the measured shifts of 27 sites. How well it ranks similar crystals hasn't been tested.", "Spin–orbit coupling is left out, which can move the gradients at and beside Sn and Bi. In our tests it moved some heavy elements' by next to nothing, and Bi's in Bi₂Se₃ by over half.", "The remaining notes are on the crystal's structure and ground state.", "r²SCAN puts grey tin, the reference for Sn, about 0.1 eV per atom too far below white tin, the metal (against the real difference in Mehl et al., arXiv:2010.07168). So a metal's formation energy can be about 0.1 eV too high for each Sn atom, as our fit to measured intermetallics also finds, with a wide scatter. That changes its energy above the hull only where elemental Sn is a competing phase."], "structure": {"cell": {"a": 7.393, "c": 22.344}, "sites": [["Ba", "2a", 0, 0, 0], ["Ba", "2b", 0, 0, 0.25], ["Ba", "4f", "1/3", "2/3", 0.1352], ["Sn", "6h", 0.5312, 0.0624, 0.25], ["Sn", "12k", 0.197, 0.394, 0.6246], ["Bi", "6g", 0.5, 0, 0]], "relaxed_in": "r²SCAN", "starting_structure": "a calculated one from the Materials Project"}, "values": {"sites": {"Sn1": {"isomer_shift_mm_per_s": 2.39, "quadrupole_splitting_mm_per_s": -0.76, "Vzz_1e21_V_per_m2": 8.96, "asymmetry": 0.35, "Vzz_axis": "along c"}, "Sn2": {"isomer_shift_mm_per_s": 2.51, "quadrupole_splitting_mm_per_s": -0.79, "Vzz_1e21_V_per_m2": 9.38, "asymmetry": 0.35, "Vzz_axis": "along c"}}, "mean_isomer_shift_mm_per_s": 2.47}, "ground_state": {"method": "r²SCAN", "program": "dft", "energy_above_hull_meV_per_atom": 39, "magnetic_order": "none"}, "notes_on_the_results": {"notes": ["By Löwdin's projections, Sn1's valence shell holds 1.49 s and 2.55 p electrons, of which the p orbital along the axis of Vzz holds 0.79 electrons, and the two across it 0.88 each on average; Sn2's valence shell holds 1.55 s and 2.50 p electrons, of which the p orbital along the axis of Vzz holds 0.78 electrons, and the two across it 0.86 each on average. These counts move charge from anions to cations, so they compare only between sites with like neighbours, and to about 0.03 electron. In our tests an imbalance of under 0.2 electron followed the gradient poorly. In a few test crystals an s electron was worth about +3.6 mm/s of shift, and a p electron −0.4."]}, "run_times": {"this_property": ["r²SCAN single point with electric field gradients, 2 runs (32 atoms): 16 s (72 k-points) and 36 s (147 k-points) on 16 vCPUs.", "r²SCAN single point (32 atoms, 147 k-points): 65 s on 16 vCPUs (Intel Xeon).", "Together these used 31 vCPU-minutes."]}}